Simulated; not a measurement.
{"formula": "Ba3Au8Bi3", "space_group": "C2/m", "property": "plasma frequency and Fermi velocity", "method": {"name": "r²SCAN+rVV10", "program": "The DFT code and BoltzTraP2 26.3.1", "known_error": "In our tests on 28 metals, its plasma frequencies missed the measured ones by 13% in the median and were mostly too high, most of all in the magnets Fe and FeSn, at 1.7 and 2.6 times the measured."}, "notes": ["BoltzTraP2 interpolated the bands from 1256 irreducible k-points. The sums over the Fermi surface are at 300 K, without spin–orbit coupling. The plasma frequency is Drude's, unscreened. All electrons are taken to have one mean free path λ, which isn't calculated. Correlations that make electrons heavier are left out."], "structure": {"cell": {"a": 17.991, "b": 4.756, "c": 10.231, "beta": 123.76}, "sites": [["Ba", "2a", 0, 0, 0], ["Ba", "4i", 0.3037, 0, 0.3428], ["Au", "4i", 0.117, 0, 0.378], ["Au", "4i", 0.1316, 0, 0.8435], ["Au", "4i", 0.3568, 0, 0.7286], ["Au", "4i", 0.4926, 0, 0.2924], ["Bi", "2c", 0, 0, 0.5], ["Bi", "4i", 0.3262, 0, 0.9726]], "relaxed_in": "r²SCAN+rVV10", "starting_structure": "a calculated one from the Alexandria database"}, "values": {"plasma_frequency_eV": 2.97, "rms_fermi_velocity_1e5_m_per_s": 5.09, "resistivity_times_mean_free_path_1e-16_ohm_m2": 30.2, "lowest_plasma_frequency_eV": 2.23, "highest_plasma_frequency_eV": 3.48, "resistivity_times_mean_free_path_along_best_axis_1e-16_ohm_m2": 21.7, "resistivity_times_mean_free_path_along_worst_axis_1e-16_ohm_m2": 48.6}, "ground_state": {"method": "r²SCAN+rVV10", "program": "dft", "energy_above_hull_meV_per_atom": 66, "magnetic_order": "none"}, "notes_on_the_results": {"notes": ["The plasma frequency is 3.48 eV along b, 3.07 at 5° from [10−1] and 2.23 at 25° from the normal to the ab plane, with a root mean square of 2.97. On their own k-mesh, these sums have 0.34 states per eV and atom at the Fermi level.", "The resistivity times λ is 21.7 × 10⁻¹⁶ Ω m² along b, 30.6 at 3° from [10−1] and 48.6 at 22° from the normal to the ab plane, with a harmonic mean of 30.2."]}, "run_times": {"this_property": ["r²SCAN+rVV10 single point with band energies, 8 runs (14 atoms, 135 k-points): from 20 s (bands at 69 k-points) to 68 s (bands at 320 k-points) on 16 vCPUs, summing to 6.5 min.", "BoltzTraP2, band interpolation and Boltzmann transport, 4 runs (14 atoms, 6 bands): from 2 s (69 irreducible k-points) to 8 s (1,256 irreducible k-points) on 4 vCPUs (AMD EPYC), summing to 17 s.", "Together these used 1.7 vCPU-hours."]}}